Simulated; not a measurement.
{"formula": "CuTa2O6", "space_group": "C2/m", "property": "orbital make-up of the electronic states", "method": {"name": "r²SCAN+U (U = 3 eV on Cu), with Löwdin's projections of the states", "program": "our DFT code", "known_error": "In our tests on eleven compounds of Cr to Ni, VASP's U, which acts on other orbitals than our DFT code's, gave the d states 1 to 9 points more of the valence edge, in one made the lowest empty state another band's, and moved the d states' centre up by up to 0.4 eV and the anion's p down by up to 0.6 in the five where those were compared, while another choice of orbitals often changes a share by 10 to 60% of itself."}, "notes": ["Our DFT code projects the states on free atoms' orbitals, made orthogonal by Löwdin's method, and our own script averages over energy, so counts and shares are approximate.", "A shell's centre is the mean energy of the middle 80% of its filled states, over all its element's atoms, and its marks are the means around their 10% and 90% points. Its count includes its share of the bonds, so a formally empty shell has one too.", "What a shell has below the lowest energy that is counted, as in the 2s bands of N, O and F, is left out, so its count can be short.", "Energies are from the valence-band top, and states are counted down to −12 eV. A shell may have gaps between its marks, so its centre is a mean and needn't be a level. Weight in a distant band can pull a mark far out, and the centre too.", "The U lowers the filled states of the shell that it acts on and raises the empty ones, so these figures depend on its size.", "The shares of the highest filled and the lowest empty state are means over any states that are degenerate with them. Those within 0.3 eV can differ, since a flatter band nearby can outweigh that state.", "The rest of the states lies in shells that aren't named, such as most elements' outer s, or in no orbital, as between the atoms. Most metals' empty p shells aren't projected on, so their neighbours' counts and shares take in part of that weight.", "These states are calculated without spin–orbit coupling, which would split Ta 5d.", "The remaining notes are on the crystal's structure and ground state.", "In our tests on ten oxides and oxychlorides of divalent Cu, the gap in r²SCAN with a U missed measured ones by 0.4 eV on average, and was from 1.0 too narrow to 0.4 too wide.", "r²SCAN+U can choose the wrong magnetic order, or give one to a crystal that really has none."], "caution": "The crystal's structure or ground state is in some doubt; see the notes after the results.", "values": {"filled_shells": {"Cu 3d": {"electrons_per_atom": 9.1, "centre_eV": -3.05, "lower_mark_eV": -4.8, "upper_mark_eV": -1.2}, "Ta 5d": {"electrons_per_atom": 2.4, "centre_eV": -3.62, "lower_mark_eV": -5.5, "upper_mark_eV": -1.1}, "O 2p": {"electrons_per_atom": 4.9, "centre_eV": -2.47, "lower_mark_eV": -5.1, "upper_mark_eV": -0.6}}, "shares_within_0.3_eV_of_the_valence_band_top_percent": {"O 2p": 75, "Cu 3d": 17, "Ta 5d": 5, "the rest": 3}, "shares_within_0.3_eV_of_the_conduction_band_bottom_percent": {"Cu 3d": 67, "O 2p": 19, "Ta 5d": 6, "the rest": 7}, "shares_of_the_highest_filled_state_percent": {"O 2p": 78, "Cu 3d": 16, "Ta 5d": 4, "the rest": 2}, "shares_of_the_lowest_empty_state_percent": {"Cu 3d": 72, "O 2p": 15, "Ta 5d": 3, "the rest": 10}}, "structure": {"cell": {"a": 9.785, "b": 3.786, "c": 6.4, "beta": 113.83}, "sites": [["Cu", "2a", 0, 0, 0], ["Ta", "4i", 0.1832, 0, 0.6492], ["O", "4i", 0.011, 0, 0.7107], ["O", "4i", 0.3035, 0, 0.4296], ["O", "4i", 0.345, 0, 0.9154]], "relaxed_in": "r²SCAN+U (U = 3 eV on Cu)", "starting_structure": "a calculated one from the Open Quantum Materials Database"}, "ground_state": {"method": "r²SCAN+U", "program": "our DFT code", "energy_above_hull_meV_per_atom": 79, "magnetic_order": "antiferromagnetic"}, "notes_on_the_results": {"notes": ["The remaining notes are on the crystal's structure and ground state.", "The crystal lies 79 meV per atom above another structure of this formula, one from OQMD in space group Pmmm.", "The electrons with a U may settle in several states, and this is the lowest that a search found in this cell."]}, "run_times": {"this_property": ["Our DFT code, r²SCAN+U single point with density of states (18 atoms, 7×7×7 k-mesh, 16×16×16 k-mesh for the density of states, spin-polarised): 2.5 min on 16 vCPUs (AMD EPYC)."]}}